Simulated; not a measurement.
{"formula": "Ba3Bi2", "space_group": "P-3m1", "property": "orbital make-up of the electronic states", "method": {"name": "r²SCAN+rVV10, with Löwdin's projections of the states", "program": "our DFT code", "known_error": "In our tests on 61 crystals, our DFT code and VASP agreed within 0.05 eV on a centre and 1 point on a share nine times in ten, but another choice of orbitals often changes a share by 10 to 60% of itself, and typically moves a centre by 0.1 eV, or by 0.3 for an early metal's d and 0.7 for a metal's p."}, "notes": ["Our DFT code projects the states on free atoms' orbitals, made orthogonal by Löwdin's method, and our own script averages over energy, so counts and shares are approximate.", "A shell's centre is the mean energy of the middle 80% of its filled states, over all its element's atoms, and its marks are the means around their 10% and 90% points. Its count includes its share of the bonds, so a formally empty shell has one too.", "Energies are from the valence-band top, and states are counted down to −17 eV. A shell may have gaps between its marks, so its centre is a mean and needn't be a level. Weight in a distant band can pull a mark far out, and the centre too.", "The shares of the highest filled and the lowest empty state are means over any states that are degenerate with them. Those within 0.3 eV can differ, since a flatter band nearby can outweigh that state.", "The rest of the states lies in shells that aren't named, such as most elements' outer s, or in no orbital, as between the atoms. Most metals' empty p shells aren't projected on, so their neighbours' counts and shares take in part of that weight.", "The empty d shell of Ba is projected on for the shares, and not for the counts.", "The d shell of Ba is wide enough to take in part of the neighbours' states, so its weight in the filled states can be too high.", "These states are calculated without spin–orbit coupling, which would split Ba 5p and Bi 6p, and could mix or swap the make-up of the band edges.", "The remaining notes are on the crystal's structure and ground state.", "The ground state's two gaps alone don't show whether spin–orbit coupling has inverted the bands.", "Without spin–orbit coupling, the gap in r²SCAN+rVV10 of a compound of Pb, Bi or Po can be far wider than the real one, as it is in PbTe and Bi₂Te₃.", "With spin–orbit coupling a gap in r²SCAN+rVV10 is usually too narrow, unless the bands are inverted, so it needn't be nearer the real one than the gap without."], "values": {"filled_shells": {"Ba 5p": {"electrons_per_atom": 6.0, "centre_eV": -14.07, "lower_mark_eV": -14.5, "upper_mark_eV": -13.8}, "Bi 6s": {"electrons_per_atom": 1.8, "centre_eV": -9.78, "lower_mark_eV": -10.2, "upper_mark_eV": -9.7}, "Bi 6p": {"electrons_per_atom": 4.9, "centre_eV": -1.3, "lower_mark_eV": -2.1, "upper_mark_eV": -0.6}}, "shares_within_0.3_eV_of_the_valence_band_top_percent": {"Bi 6p": 73, "Ba 5d": 20, "Bi 6s": 2, "the rest": 5}, "shares_within_0.3_eV_of_the_conduction_band_bottom_percent": {"Ba 5d": 90, "Bi 6p": 5, "the rest": 4}, "shares_of_the_highest_filled_state_percent": {"Bi 6p": 85, "Ba 5d": 8, "Bi 6s": 3, "the rest": 4}, "shares_of_the_lowest_empty_state_percent": {"Ba 5d": 96, "Bi 6p": 1, "the rest": 4}}, "structure": {"cell": {"a": 5.972, "c": 7.439}, "sites": [["Ba", "1a", 0, 0, 0], ["Ba", "2d", "1/3", "2/3", 0.304], ["Bi", "2d", "1/3", "2/3", 0.7883]], "relaxed_in": "r²SCAN+rVV10", "starting_structure": "a calculated one from the Alexandria database"}, "ground_state": {"method": "r²SCAN+rVV10", "program": "our DFT code", "energy_above_hull_meV_per_atom": 21, "magnetic_order": "none"}, "notes_on_the_results": {"notes": ["The highest energy at which Ba 5p holds most of the states is −13.78 eV, and the next band begins 3.60 eV above that.", "The remaining notes are on the crystal's structure and ground state.", "The crystal's relaxation began in space group C2/m with 15 atoms in the primitive cell, and ended within 0.03 Å of the higher symmetry of space group P-3m1.", "The crystal lies 21 meV per atom above another structure of this formula, one built by analogy with a form of Ba₃P₂, in space group I-42d."]}, "run_times": {"this_property": ["Our DFT code, r²SCAN+rVV10 single point with density of states, 2 runs (5 atoms, 144 k-points, 968-point k-mesh for the density of states): 11 to 17 s each on 16 vCPUs (AMD EPYC).", "Of these, the runs added for the analysis of the shells (methods run: r²SCAN+rVV10) used 4.5 vCPU-minutes.", "Of these, the runs added for the analysis of the band edges (methods run: r²SCAN+rVV10) used 2.9 vCPU-minutes.", "A calculation may also rest on runs that weren't added for it."]}}